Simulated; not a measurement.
{"formula": "BaZn2As2", "space_group": "Pnma", "property": "point defect", "of": {"defect": "interstitial H"}, "method": {"name": "HSE06 supercell at one k-point, with the atoms held where r²SCAN left them after a search in PBEsol, and corrected for its size", "program": "VASP 6.6.1, with our DFT code for the band gap and the permittivities, our DFT code for the step to the valence-band top, and pydefect 0.10.1 for the correction", "known_error": "Hydrogen's levels were 0.09 eV from measured ones on average in eight semiconductors. Any check of this hybrid's levels against measurement, here or in the notes, used r²SCAN's step from the supercell's highest filled level to the valence-band top. None was repeated with the hybrid's own step, which is used here. That step is calculated in our DFT code, and is taken to be the same in VASP."}, "notes": ["Only its likeliest places were calculated, so a lower one may have been missed. Only the nearest neighbours are listed, so longer bonds may be left out."], "caution": "Some of these results are doubtful; see the notes after them.", "structure": {"cell": {"a": 10.032, "b": 4.246, "c": 10.874}, "sites": [["Ba", "4c", 0.247, 0.25, 0.3262], ["Zn", "4c", 0.048, 0.25, 0.6172], ["Zn", "4c", 0.099, 0.25, 0.0505], ["As", "4c", 0.3504, 0.25, 0.0399], ["As", "4c", 0.4788, 0.25, 0.6595]], "relaxed_in": "r²SCAN", "starting_structure": "a measured one from the Crystallography Open Database"}, "values": {"host_band_gap_eV": 0.78, "stable_charges": [1, -1], "transition_levels": [{"charges": "+1/-1", "above_valence_band_eV": 0.28, "below_conduction_band_eV": 0.5}]}, "ground_state": {"method": "r²SCAN", "program": "our DFT code", "energy_above_hull_meV_per_atom": 0, "magnetic_order": "none"}, "notes_on_the_results": {"notes": ["Charges from +1 to −1 were calculated, in a supercell of 60 atoms whose images lie 10.0 Å apart. There, at one mean-value k-point, away from Γ, VASP relaxed twelve defect structures with PBEsol, and then, with r²SCAN, the best at each charge that the defect held. A relaxation stops, often at its first step in the second functional, once it is predicted to gain under 4 meV more in the first or 8 meV in the second, and that gain is counted. One that runs out of steps may have up to 50 meV left. The size correction (after Kumagai and Oba) uses a static permittivity of 19 to 24 by axis, from our DFT code's perturbation theory with r²SCAN. That functional gives this crystal a direct gap of only 0.54 eV, so the permittivity is a rough one, from a coarse k-mesh that avoids the points of high symmetry.", "VASP then ran HSE06 on three of the defect's structures and on the perfect cell, with the atoms held. Those are the states that were stable in r²SCAN or might become so, and the hybrid hasn't tested any other charge. The valence-band top is the perfect cell's highest level, moved by HSE06's own step from its k-point to the true top, and the gap of 0.8 eV is HSE06's by our DFT code. The step from the perfect cell's highest filled level to the valence-band top is 0.30 eV, by two HSE06 runs in our DFT code on r²SCAN's structures: the perfect supercell at its one k-point, and the crystal's own cell on a k-mesh. Having only one k-point shifts that level, usually downwards through the exact exchange, and counting the step from it cancels that error.", "As the Fermi level rises through the gap, the defect's charge goes from +1 to −1. (+1/−1) lies 0.28 eV above the valence-band top and 0.50 eV below the conduction-band bottom. It takes more than one electron at once (negative U), and there the charge 0 lies 0.27 eV higher by a hydrogen-like estimate.", "Counting from the valence-band top, the study from r²SCAN's energies, in the same gap, has (+1/−1) at 0.24 eV.", "At a charge of +1, it has 1 As at 1.51 Å. At a charge of −1, it has 1 Zn at 1.64 Å and 2 Ba at 2.39 Å.", "The remaining notes are on the crystal's structure and ground state.", "Learned potentials relaxed some other structures of this formula and put them higher, and DFT didn't calculate them, so one may still be lower.", "At its size, the gap in r²SCAN is typically 20 to 40% too narrow, by our tests, and can be under half the real one."]}, "run_times": {"this_property": ["Our DFT code, r²SCAN single point (20 atoms, 24 k-points): 17 s on 4 vCPUs (Intel Xeon 6975P-C).", "Our DFT code, HSE06 single point (20 atoms, 32 k-points): 1.8 min on 32 vCPUs (AMD EPYC).", "Our DFT code, r²SCAN single point with band energies (20 atoms, 63 k-points, bands at 4 k-points): 18 s on 4 vCPUs (AMD EPYC 9R45).", "Our DFT code, r²SCAN DFPT permittivity and Born charges with their ground state (20 atoms, 20 k-points): 46 s on one H100 GPU.", "Our DFT code, r²SCAN DFPT Γ-point phonons with their ground state (20 atoms, 20 k-points): 24 min on 16 vCPUs (AMD EPYC).", "pydefect, finite-size charge corrections, 14 runs: 2 to 3 s each on 4 vCPUs, summing to 37 s.", "Our DFT code, HSE06 single point of the perfect supercell for the step to the valence-band top (60 atoms, 1 k-point): 16 s on 16 vCPUs (Intel Xeon).", "Our DFT code, HSE06 single point with band edges for the step to the valence-band top (20 atoms, 54 k-points): 23 s on 16 vCPUs (Intel Xeon).", "Its runs, timed or not, include those on the perfect crystal, and the semilocal search for the defect's structures."]}}